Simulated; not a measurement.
{"formula": "Nb6CoRu", "space_group": "Pm-3", "property": "Bader charges", "method": {"name": "r²SCAN, with Bader's analysis of the density", "program": "our DFT code", "known_error": "In our tests on over 100 crystals, our DFT code's and VASP's mean charges of an element differed by 0.01 e in the median, and by about 0.3 e at most, in perchlorates, where our DFT code's match a calculation with all the electrons."}, "notes": ["A Bader charge is not an oxidation state: in a salt it's usually smaller, and in an alloy it also counts how the atoms share the space.", "Our own script averages the atoms' charges, and gives any maximum of the density on a bond between two like atoms of a non-metal or metalloid to those atoms.", "Electrons between the atoms, as in an electride, count as an atom's unless the density has a maximum there.", "The remaining notes are on the crystal's structure and ground state.", "r²SCAN puts the magnetic metals Cr, Fe and Co too low in energy beside many of their compounds, so one that has been made can seem unstable, most of all where that element is among its competing phases.", "r²SCAN can give a metal moments that are too large, or that the real one lacks, and can choose the wrong order."], "values": {"mean_charges_e": {"Nb": 0.49, "Co": -1.16, "Ru": -1.78}, "mean_basin_volumes_Å3": {"Nb": 15.9, "Co": 17.1, "Ru": 21.2}}, "structure": {"cell": {"a": 5.11}, "sites": [["Nb", "6f", 0.25, 0, 0.5], ["Co", "1a", 0, 0, 0], ["Ru", "1b", 0.5, 0.5, 0.5]], "relaxed_in": "r²SCAN", "starting_structure": "a guess, made by putting other elements into a structure that a learned potential had relaxed, and scaling its cell"}, "ground_state": {"method": "r²SCAN", "program": "our DFT code", "energy_above_hull_meV_per_atom": 41, "magnetic_order": "antiferromagnetic"}, "run_times": {"this_property": ["Our DFT code, r²SCAN single point with Bader charges (16 atoms, 320 k-points, spin-polarised): 60 s on 16 vCPUs (AMD EPYC)."]}}